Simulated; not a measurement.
{"series": "Hf on Mg's site in different crystals", "what_changes": "the host, in order of its band gap", "about": "These values are gathered from the members' own records, and the series may have further members that aren't given here. A pair of members is compared in the methods that have both. The methods disagree on it if two put it in opposite orders, each by more than any stated margin, and it's otherwise too close to tell if one is within that margin. Signs are counted likewise. A percentage is null where the mean size is within the margin. Agreement between methods doesn't show that they're right.", "quantities": [{"quantity": "the donor level, at which it stops being positive, in eV below the conduction-band bottom", "methods_and_checks": ["Each member is one guest atom in a supercell at one k-point, corrected for the cell's size, and usually by a larger cell in r²SCAN, which in narrow gaps has four. With VASP its structures were searched for in PBEsol and relaxed in r²SCAN, with rVV10 where that is named. The hybrids HSE06 and DD-RSH-CAM, in our DFT code, start mainly from those and from each other's, and r²SCAN's levels are set against HSE06's band edges, so the three aren't independent. Spin–orbit coupling is left out. Where an element has several sites, members may be on different ones. A value that isn't settled is left out, and the members' own records have further doubts. On 104 measured levels r²SCAN was 14% of the gap off on average, which passed our mark. It missed on 3d metals on a site and in Ge. On 105 measured levels HSE06 was 13% of the gap off on average, which passed our mark. It missed on 3d metals on a site, on interstitials and in Ge. On 98 measured levels DD-RSH-CAM was 16% of the gap off on average, which passed our mark. It missed on 3d metals on a site, on interstitials, in Ge, on single acceptors, on interstitial hydrogen and on 3d metals. The tests of the method as it's run here weren't blind: the calculation, and our rules for which values count, were refined after results on those cases had been seen, though nothing was fitted to them. In earlier blind tests against measurement, all three passed our mark on hydrogen and missed it on single donors, and r²SCAN passed it on 3d metals and missed it on single acceptors. A level in the gap is never negative, so the tally of signs says nothing here."], "members": [{"member": "MgZn7Se8 (F-43m)", "note": "It isn't settled in r²SCAN and HSE06.", "DD-RSH-CAM": 0.11}, {"member": "MgZn3Se4 (P-43m)", "note": "It isn't settled in r²SCAN and HSE06.", "DD-RSH-CAM": 0.17}, {"member": "Mg3CdTe4 (P-43m)", "r²SCAN+rVV10": 0.51, "HSE06": 0.45, "DD-RSH-CAM": 0.79}, {"member": "MgZnSe2 (P-4m2)", "r²SCAN+rVV10": 0.29, "HSE06": 0.1, "DD-RSH-CAM": 0.27}, {"member": "MgZnO2 (Pmc2_1)", "note": "None is counted, though there may be one, in r²SCAN. It isn't settled in HSE06 and DD-RSH-CAM."}, {"member": "MgO (Fm-3m)", "r²SCAN": 0.15, "HSE06": 0.19, "DD-RSH-CAM": 0.7}, {"member": "MgAl2O4 (Fd-3m)", "note": "It is (+1/−1) in r²SCAN and HSE06.", "r²SCAN": 0.39, "HSE06": 0.48, "DD-RSH-CAM": 1.08}, {"member": "MgF2 (P4_2/mnm)", "r²SCAN": 1.08, "HSE06": 1.0, "DD-RSH-CAM": 2.36}], "agreement": {"margin": 0.05, "all methods": {"on_each_member's_sign": {"agree": 5, "disagree": 0}, "on_each_pair's_order": {"agree": 9, "disagree": 0, "too_close_to_tell": 1}}, "HSE06 against DD-RSH-CAM": {"on_each_member's_sign": {"agree": 5, "disagree": 0}, "on_each_pair's_order": {"agree": 9, "disagree": 0, "too_close_to_tell": 1}, "mean_difference": -0.596, "mean_absolute_difference_as_percent_of_the_mean_size": 57.3, "mean_absolute_difference_in_changes_between_members_as_percent_of_their_mean_size": 57.9}, "r²SCAN against DD-RSH-CAM": {"on_each_member's_sign": {"agree": 3, "disagree": 0}, "on_each_pair's_order": {"agree": 3, "disagree": 0}, "mean_difference": -0.84, "mean_absolute_difference_as_percent_of_the_mean_size": 60.9, "mean_absolute_difference_in_changes_between_members_as_percent_of_their_mean_size": 44.0}, "r²SCAN+rVV10 against DD-RSH-CAM": {"on_each_member's_sign": {"agree": 2, "disagree": 0}, "on_each_pair's_order": {"agree": 1, "disagree": 0}, "mean_difference": -0.13, "mean_absolute_difference_as_percent_of_the_mean_size": 28.3, "mean_absolute_difference_in_changes_between_members_as_percent_of_their_mean_size": 57.7}}}, {"quantity": "the acceptor level, at which it turns negative, in eV above the valence-band top", "methods_and_checks": ["Each member is one guest atom in a supercell at one k-point, corrected for the cell's size, and usually by a larger cell in r²SCAN, which in narrow gaps has four. With VASP its structures were searched for in PBEsol and relaxed in r²SCAN, with rVV10 where that is named. The hybrids HSE06 and DD-RSH-CAM, in our DFT code, start mainly from those and from each other's, and r²SCAN's levels are set against HSE06's band edges, so the three aren't independent. Spin–orbit coupling is left out. Where an element has several sites, members may be on different ones. A value that isn't settled is left out, and the members' own records have further doubts. On 104 measured levels r²SCAN was 14% of the gap off on average, which passed our mark. It missed on 3d metals on a site and in Ge. On 105 measured levels HSE06 was 13% of the gap off on average, which passed our mark. It missed on 3d metals on a site, on interstitials and in Ge. On 98 measured levels DD-RSH-CAM was 16% of the gap off on average, which passed our mark. It missed on 3d metals on a site, on interstitials, in Ge, on single acceptors, on interstitial hydrogen and on 3d metals. The tests of the method as it's run here weren't blind: the calculation, and our rules for which values count, were refined after results on those cases had been seen, though nothing was fitted to them. In earlier blind tests against measurement, all three passed our mark on hydrogen and missed it on single donors, and r²SCAN passed it on 3d metals and missed it on single acceptors. A level in the gap is never negative, so the tally of signs says nothing here."], "members": [{"member": "MgZn7Se8 (F-43m)", "note": "None was found in DD-RSH-CAM. None is counted, though there may be one, in r²SCAN and HSE06."}, {"member": "MgZn3Se4 (P-43m)", "note": "None was found in DD-RSH-CAM. None is counted, though there may be one, in r²SCAN and HSE06."}, {"member": "Mg3CdTe4 (P-43m)", "r²SCAN+rVV10": 2.59, "HSE06": 2.58, "DD-RSH-CAM": 3.07}, {"member": "MgZnSe2 (P-4m2)", "note": "None was found in r²SCAN+rVV10 and HSE06.", "DD-RSH-CAM": 3.6}, {"member": "MgZnO2 (Pmc2_1)", "note": "None is counted, though there may be one, in r²SCAN. It isn't settled in HSE06 and DD-RSH-CAM."}, {"member": "MgO (Fm-3m)", "note": "None is counted, though there may be one, in each method."}, {"member": "MgAl2O4 (Fd-3m)", "note": "It is (+1/−1) in r²SCAN and HSE06.", "r²SCAN": 6.79, "HSE06": 6.7, "DD-RSH-CAM": 8.26}, {"member": "MgF2 (P4_2/mnm)", "r²SCAN": 8.97, "HSE06": 8.89, "DD-RSH-CAM": 12.57}], "agreement": {"margin": 0.05, "all methods": {"on_each_member's_sign": {"agree": 3, "disagree": 0}, "on_each_pair's_order": {"agree": 3, "disagree": 0}}, "HSE06 against DD-RSH-CAM": {"on_each_member's_sign": {"agree": 3, "disagree": 0}, "on_each_pair's_order": {"agree": 3, "disagree": 0}, "mean_difference": -1.91, "mean_absolute_difference_as_percent_of_the_mean_size": 24.0, "mean_absolute_difference_in_changes_between_members_as_percent_of_their_mean_size": 33.6}, "r²SCAN against DD-RSH-CAM": {"on_each_member's_sign": {"agree": 2, "disagree": 0}, "on_each_pair's_order": {"agree": 1, "disagree": 0}, "mean_difference": -2.53, "mean_absolute_difference_as_percent_of_the_mean_size": 24.3, "mean_absolute_difference_in_changes_between_members_as_percent_of_their_mean_size": 49.4}}}, {"quantity": "formation energy from the elements at 0 K, with the Fermi level in mid-gap, in eV", "methods_and_checks": ["The guest comes from its element at 0 K, and any atom that it replaces returns to its own, so no compound limits their chemical potentials. The Fermi level is in the middle of HSE06's gap, and each method has its own lowest charge there. The elements have r²SCAN's structures and magnetic orders in each method, but for weak moments and moves worth under 0.05 eV, and any change that r²SCAN found in a larger supercell is added in each. Unless it's noted otherwise, the r²SCAN and rev-vdW-DF2 values are VASP's, shifted by our DFT code's difference from it on single points in r²SCAN. The HSE06 value comes from the same code and supercells as its levels, with no dispersion forces. The rev-vdW-DF2 value comes from single points in VASP on r²SCAN's structures and spins, at each charge within 0.5 eV of the lowest in r²SCAN. HSE06's and rev-vdW-DF2's formation energies haven't been checked against measurements."], "members": [{"member": "MgZn7Se8 (F-43m)", "note": "HSE06's value rests on elemental Hf, and a hybrid is poorly suited to a metal with partly filled d bands.", "r²SCAN": 1.03, "HSE06": 1.01, "rev-vdW-DF2": 1.17}, {"member": "MgZn3Se4 (P-43m)", "note": "HSE06's value rests on elemental Hf, and a hybrid is poorly suited to a metal with partly filled d bands.", "r²SCAN": 0.97, "HSE06": 0.95, "rev-vdW-DF2": 1.1}, {"member": "Mg3CdTe4 (P-43m)", "note": "HSE06's value rests on elemental Hf, and a hybrid is poorly suited to a metal with partly filled d bands.", "r²SCAN+rVV10": 1.87, "HSE06": 1.86, "rev-vdW-DF2": 1.93}, {"member": "MgZnSe2 (P-4m2)", "note": "HSE06's value rests on elemental Hf, and a hybrid is poorly suited to a metal with partly filled d bands.", "r²SCAN+rVV10": 1.07, "HSE06": 0.99, "rev-vdW-DF2": 1.15}, {"member": "MgZnO2 (Pmc2_1)", "note": "HSE06's value rests on elemental Hf, and a hybrid is poorly suited to a metal with partly filled d bands.", "r²SCAN": -2.77, "HSE06": -2.79, "rev-vdW-DF2": -2.44}, {"member": "MgO (Fm-3m)", "note": "HSE06's value rests on elemental Hf, and a hybrid is poorly suited to a metal with partly filled d bands.", "r²SCAN": -0.65, "HSE06": -0.66, "rev-vdW-DF2": -0.34}, {"member": "MgAl2O4 (Fd-3m)", "note": "HSE06's value rests on elemental Hf, and a hybrid is poorly suited to a metal with partly filled d bands.", "r²SCAN": -0.02, "HSE06": 0.04, "rev-vdW-DF2": 0.28}, {"member": "MgF2 (P4_2/mnm)", "note": "HSE06's value rests on elemental Hf, and a hybrid is poorly suited to a metal with partly filled d bands.", "r²SCAN": 0.14, "HSE06": 0.09, "rev-vdW-DF2": 0.44}], "agreement": {"margin": 0.1, "all methods": {"on_each_member's_sign": {"agree": 6, "disagree": 0, "too_close_to_tell": 2}, "on_each_pair's_order": {"agree": 24, "disagree": 0, "too_close_to_tell": 4}}, "rev-vdW-DF2 against HSE06": {"on_each_member's_sign": {"agree": 6, "disagree": 0, "too_close_to_tell": 2}, "on_each_pair's_order": {"agree": 24, "disagree": 0, "too_close_to_tell": 4}, "mean_difference": 0.225, "mean_absolute_difference_as_percent_of_the_mean_size": 21.5, "mean_absolute_difference_in_changes_between_members_as_percent_of_their_mean_size": 7.9}, "r²SCAN against HSE06": {"on_each_member's_sign": {"agree": 4, "disagree": 0, "too_close_to_tell": 2}, "on_each_pair's_order": {"agree": 13, "disagree": 0, "too_close_to_tell": 2}, "mean_difference": 0.01, "mean_absolute_difference_as_percent_of_the_mean_size": 3.2, "mean_absolute_difference_in_changes_between_members_as_percent_of_their_mean_size": 2.4}, "r²SCAN+rVV10 against HSE06": {"on_each_member's_sign": {"agree": 2, "disagree": 0}, "on_each_pair's_order": {"agree": 1, "disagree": 0}, "mean_difference": 0.045, "mean_absolute_difference_as_percent_of_the_mean_size": 3.2, "mean_absolute_difference_in_changes_between_members_as_percent_of_their_mean_size": 8.0}}}]}